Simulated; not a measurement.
{"formula": "Sr2RhGa7", "space_group": "P-4m2", "property": "optical response and colour of a metal", "method": {"name": "r²SCAN", "program": "dft", "known_error": "In our tests on 21 metals, its reflectance near 633 nm missed the measured one by 4 percentage points in the median, but by 19 to 28 in copper, TiN and AuAl₂, and in an earlier test by 38 in VN."}, "notes": ["The spectrum is that of independent particles, without local fields or spin–orbit coupling. The free electrons' damping isn't calculated, but taken as 0.1 eV. The transitions between bands are smeared by 0.1 eV, and their lifetimes, which would smooth peaks and dips, are left out.", "A reflectance is a flat surface's at normal incidence, and the colour is that of its mirror reflection in daylight. They and ε are means over polarisations. The film is free-standing and has that mean ε, and the sunlight is AM1.5G. The sphere is far smaller than the wavelength, and a value for a range is a mean over photon energy.", "The lowest plasmon is taken as the first energy at which ε₁ rises through zero with an ε₂ under 2, or under 5 if that zero is sharp. The strongest peak of energy loss can lie far higher. Over 8 eV ε₁ often grazes zero, so the plasmon can be many eV wide, and another zero could have counted. Its energy hasn't been tested against measurement."], "values": {"unscreened_plasma_energy_of_free_electrons_eV": 4.72, "least_unscreened_plasma_energy_over_polarisations_eV": 3.56, "polarisation_of_plasmon_and_onset": "across c", "lowest_plasmon_eV": 13.17, "interband_onset_eV": null, "reflectance_percent": {"450 nm": 55, "550 nm": 61, "633 nm": 58, "650 nm": 57}, "permittivity_at_633_nm": {"ε1": -0.1, "ε2": 27}, "interband_ε2": {"0.5 eV": 64, "0.75 eV": 38, "1 eV": 22, "1.25 eV": 16, "1.5 eV": 16, "2 eV": 26, "3 eV": 14, "5 eV": 7.7}, "plasmonic_quality_−ε1/ε2_at_633_nm": 0.0, "colour_CIELAB": {"L*": 82, "a*": -4, "b*": 3, "C*": 5}, "sunlight_absorbed_by_an_opaque_piece_percent": 39, "daylight_through_a_10_nm_film_percent": 18, "width_of_hyperbolic_range_eV": 0.0, "absorption_of_a_small_sphere_in_water_um2_per_um3": {"400 to 700 nm": 14, "700 to 1350 nm": 6.2}, "mean_interband_ε2_from_800_to_2500_nm": 28}, "structure": {"cell": {"a": 4.332, "c": 10.782}, "sites": [["Sr", "2g", 0, 0.5, 0.2473], ["Rh", "1a", 0, 0, 0], ["Ga", "1b", 0.5, 0.5, 0], ["Ga", "1c", 0.5, 0.5, 0.5], ["Ga", "1d", 0, 0, 0.5], ["Ga", "2g", 0, 0.5, 0.6357], ["Ga", "2g", 0, 0.5, 0.8755]], "relaxed_in": "r²SCAN", "starting_structure": "a calculated one from the Alexandria database"}, "ground_state": {"method": "r²SCAN", "program": "dft", "energy_above_hull_meV_per_atom": 60, "magnetic_order": "none"}, "notes_on_the_results": {"notes": ["The free electrons' plasma energy is 4.72 eV (5.2 across c and 3.6 along c). The plasmon is given for light polarised across c, where the crystal conducts best. That polarisation's ε₁ first rises through zero at 1.42 eV, but with an ε₂ of 12 that is too damped to count as a plasmon. The lowest zero that is sharp, or has little loss, is the plasmon at 13.17 eV.", "Up to 8 eV, the mean ε₂ of the transitions between bands has a local peak of 27 at 1.9 eV. For light polarised across c, the ε₂ of the transitions between bands is already over 1 at 0.3 eV, the lowest energy that is looked at, so no onset is given. A clear window, in which it stays under 1 just above the plasmon, is looked for only where the plasmon lies under 5 eV.", "At 633 nm, by axis, ε is −1.7 + 30i across c and 3.0 + 19i along c. Depending on the polarisation, it reflects 61% across c and 51% along c, a contrast of 10 points.", "Between 0.5 and 5 eV, a small sphere of it in water absorbs with its most prominent peak at 1.40 eV, where its cross-section for each volume is 10 μm² per μm³ and ε is −1.8 + 12i for the polarisation that absorbs most. By 5 eV that cross-section has risen further, to 68. The sphere's plasmon needs ε₁ near −3.5 and a small ε₂.", "From 1.91 eV to 2.28 eV, ε₁ is negative for one polarisation and positive for another, and that is the widest of several such stretches. But to count as hyperbolic it has to be larger in size than ε₂ in both, and no such range is 0.05 eV wide. Within that stretch it comes nearest at 2.08 eV, where ε is −5.8 + 29i across c and 3.7 + 20i along c."]}, "run_times": {"this_property": ["r²SCAN single point with independent-particle optics (10 atoms, 294 k-points, 147-point k-mesh for the optics, 140 bands, k·p interpolation between the k-points): 86 s on 4 vCPUs (AMD EPYC)."]}}